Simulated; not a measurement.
{"formula": "Ba2NdCu3O6", "space_group": "P4/mmm", "property": "phonon-limited electrical resistivity", "method": {"name": "An attempt at harmonic phonons and their coupling to each spin's electrons by linear response in PBEsol, without spin–orbit coupling", "program": "our DFT code", "known_error": "It leaves out magnons and disorder of the spins, and in our tests it gave 0.24 to 0.79 times the measured resistivities of seven magnets that are ordered at 300 K, and Fe's current a polarisation of 21%, against 77% measured in a film (arXiv:2412.20531), but no crystal in those tests has 4f moments."}, "notes": ["It's in PBEsol since we don't run r²SCAN's linear response on magnets.", "The remaining notes are on the crystal's structure and ground state.", "Nd is calculated as trivalent, with its 4f electrons held in the core, so their moment and levels are left out. Its PAW file is pslibrary's, regenerated with an added f projector that was set by agreement with VASP.", "Without a U, r²SCAN can turn an insulating oxide or halide with moments into a metal.", "r²SCAN can give a metal moments that are too large, or that the real one lacks, and can choose the wrong order."], "structure": {"cell": {"a": 3.889, "c": 11.931}, "sites": [["Ba", "2g", 0, 0, 0.3091], ["Nd", "1a", 0, 0, 0], ["Cu", "1d", 0.5, 0.5, 0.5], ["Cu", "2h", 0.5, 0.5, 0.1441], ["O", "2h", 0.5, 0.5, 0.3495], ["O", "4i", 0, 0.5, 0.1288]], "relaxed_in": "r²SCAN", "starting_structure": "a calculated one from the Materials Project"}, "values": {"resistivity_300K_microohm_cm": null}, "ground_state": {"method": "r²SCAN", "program": "our DFT code", "energy_above_hull_meV_per_atom": 0, "magnetic_order_without_4f_moments": "antiferromagnetic"}, "notes_on_the_results": {"notes": ["No value is given. PBEsol loses its moments, so the response would be of another state than the ground state's. Either state may be the real one."]}, "run_times": {"this_property": ["Our DFT code, PBEsol single point, 2 runs (24 atoms): 45 s (294 k-points) and 46 s (32 k-points, spin-polarised) on 4 vCPUs (AMD EPYC).", "Our DFT code, PBEsol single point, 2 runs (24 atoms, 294 k-points, spin-polarised): 73 s to 6.2 min each on 16 vCPUs (AMD EPYC).", "Our DFT code, PBEsol relaxation (24 atoms, 100 k-points, 7 steps): 47 s on 16 vCPUs (AMD EPYC).", "Together these used 2.3 vCPU-hours."]}}